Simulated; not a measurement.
{"material": "amorphous Al₀.₈La₀.₂O₁.₀₉N₀.₂₇ on GaN", "family": "amorphous insulators on GaN and silicon carbide", "design": {"channel": "GaN", "host": "Al", "guest": "La", "share": 0.2, "nitrogen": 0.2}, "what": "one periodic stack of amorphous Al₀.₈La₀.₂O₁.₀₉N₀.₂₇ and GaN(0001), with two interfaces", "formula": "Al44Ga120La11H18N137O66", "method": "Quenched from the melt with the learned potential PET-MAD, and partly relaxed in r²SCAN with the channel's inner planes held. The barriers use this stack's line-up, HSE06 edges for the channel, and dielectric-dependent PBE0 edges for the vibrating glass. The channel is two mirrored halves, whose backs are capped with hydrogen and face each other across a gap.", "check_against_measurements": {"summary": "Barriers for holes were compared with 18 photoemission values from three groups, mostly of simple oxides on GaN. A change of insulator within one group's values was 0.63 eV off, against 1.03 eV for predicting no change, but among the metal oxides alone it was hardly better than predicting no change. Barriers for electrons failed the same check (1.6 eV off, no better than no change), and oxynitrides, the interface's own dipole and the other properties are unchecked.", "properties": {"barrier for holes": {"bar": "missed, with an error in a change of 0.63 eV, where 0.5 was allowed and predicting no change gives 1.03", "least_change_taken_as_resolved": "0.65 eV"}}, "failed": {"barrier for electrons": "an error in a change of 1.63 eV, against a bar of 0.50 and 1.60 for predicting no change"}}, "known_limit": "Against 12 measured cases on GaN and SiC, ten of this method's conduction edges were within about 0.8 eV, as often high as low. MgO's was about 3 eV too low, and that of an oxide of Al and Ti 1.5 eV too high. So a change in the barrier for electrons between insulators was no better than predicting none.", "caveats": ["By our own rule, a cell is partly crystallised if its cations' strongest Bragg peak is over half a perfect crystal's. Glassy ones have 0.15 to 0.4 of it, and some lie between.", "The hybrid's gaps of these glasses can miss those of real films by about 2 eV either way. Silica's is 9.9 eV against a measured 8.9 (Afanas'ev and Stesmans, 2000), and MgO's barriers on GaN are 2.3 eV for holes and 0.1 for electrons, against a measured 1.2 and 2.8 (Supardan and colleagues, 2019)."], "against_photoemission": "This very pair wasn't compared. In the check's Al₂O₃ on GaN, the insulator's conduction edge over the channel's valence edge is 0.13 eV above the median of 3 series of measurements (whose values span 0.8 eV), and the barrier for holes is within 0.1 eV of the median of 2 series of measurements (whose values span 0.8 eV). Nitrogen moves the valence edge, and this design may miss by another amount.", "quench_ps": 13.8, "partly_crystallised": false, "strongest_bragg_peak_of_the_cations": 0.185, "barriers_ev": {"electrons": 1.49, "holes": 0.654}, "r2scan_gap_at_one_k_point_ev": 1.228, "largest_force_left_ev_angstrom": 0.083, "structure_from_learned_potential": {"lattice_angstrom": [[9.567, 5.524, 0.0], [-9.567, 5.524, 0.0], [0.0, 0.0, 47.309]], "sites_fractional": [["Ga", 0.0023, 0.5028, 0.5944], ["Ga", 0.1623, 0.8301, 0.5938], ["Ga", 0.0013, 0.0005, 0.5897], ["Ga", 0.1684, 0.3354, 0.5961], ["Ga", 0.3325, 0.6647, 0.5978], ["Ga", 0.3333, 0.1683, 0.5938], ["Ga", 0.5015, 0.5002, 0.595], ["Ga", 0.6664, 0.8285, 0.5913], ["Ga", 0.4931, 0.9935, 0.5911], ["Ga", 0.665, 0.3291, 0.5908], ["Ga", 0.8302, 0.6601, 0.5919], ["Ga", 0.8317, 0.1652, 0.5912], ["N", 0.1686, 0.6673, 0.5796], ["N", 0.3309, 0.0014, 0.5792], ["N", 0.1682, 0.1707, 0.5796], ["N", 0.3349, 0.5005, 0.5813], ["N", 0.4984, 0.8286, 0.5803], ["N", 0.4993, 0.3331, 0.5804], ["N", 0.6649, 0.662, 0.5788], ["N", 0.8324, 0.9987, 0.5786], ["N", 0.6627, 0.161, 0.5788], ["N", 0.8327, 0.4952, 0.5787], ["N", 0.9954, 0.8295, 0.5792], ["N", 0.0007, 0.332, 0.5805], ["Ga", 0.1676, 0.6668, 0.5389], ["Ga", 0.3321, 0.0002, 0.5381], ["Ga", 0.1678, 0.1688, 0.5383], ["Ga", 0.3335, 0.5007, 0.5396], ["Ga", 0.4984, 0.8312, 0.5385], ["Ga", 0.4994, 0.3336, 0.5385], ["Ga", 0.666, 0.6653, 0.5379], ["Ga", 0.833, 0.9998, 0.5374], ["Ga", 0.666, 0.1657, 0.5375], ["Ga", 0.8344, 0.4997, 0.5378], ["Ga", 0.9997, 0.8321, 0.5379], ["Ga", 0.0014, 0.3342, 0.5388], ["N", 0.0, 0.5, 0.5246], ["N", 0.1667, 0.8333, 0.5246], ["N", 0.0, 0.0, 0.5246], ["N", 0.1667, 0.3333, 0.5246], ["N", 0.3333, 0.6667, 0.5246], ["N", 0.3333, 0.1667, 0.5246], ["N", 0.5, 0.5, 0.5246], ["N", 0.6667, 0.8333, 0.5246], ["N", 0.5, 0.0, 0.5246], ["N", 0.6667, 0.3333, 0.5246], ["N", 0.8333, 0.6667, 0.5246], ["N", 0.8333, 0.1667, 0.5246], ["Ga", 0.0, 0.5, 0.4833], ["Ga", 0.1667, 0.8333, 0.4833], ["Ga", 0.0, 0.0, 0.4833], ["Ga", 0.1667, 0.3333, 0.4833], ["Ga", 0.3333, 0.6667, 0.4833], ["Ga", 0.3333, 0.1667, 0.4833], ["Ga", 0.5, 0.5, 0.4833], ["Ga", 0.6667, 0.8333, 0.4833], ["Ga", 0.5, 0.0, 0.4833], ["Ga", 0.6667, 0.3333, 0.4833], ["Ga", 0.8333, 0.6667, 0.4833], ["Ga", 0.8333, 0.1667, 0.4833], ["N", 0.1667, 0.6667, 0.4697], ["N", 0.3333, 1.0, 0.4697], ["N", 0.1667, 0.1667, 0.4697], ["N", 0.3333, 0.5, 0.4697], ["N", 0.5, 0.8333, 0.4697], ["N", 0.5, 0.3333, 0.4697], ["N", 0.6667, 0.6667, 0.4697], ["N", 0.8333, 1.0, 0.4697], ["N", 0.6667, 0.1667, 0.4697], ["N", 0.8333, 0.5, 0.4697], ["N", 0.0, 0.8333, 0.4697], ["N", 1.0, 0.3333, 0.4697], ["Ga", 0.1667, 0.6667, 0.4284], ["Ga", 0.3333, 1.0, 0.4284], ["Ga", 0.1667, 0.1667, 0.4284], ["Ga", 0.3333, 0.5, 0.4284], ["Ga", 0.5, 0.8333, 0.4284], ["Ga", 0.5, 0.3333, 0.4284], ["Ga", 0.6667, 0.6667, 0.4284], ["Ga", 0.8333, 1.0, 0.4284], ["Ga", 0.6667, 0.1667, 0.4284], ["Ga", 0.8333, 0.5, 0.4284], ["Ga", 0.0, 0.8333, 0.4284], ["Ga", 1.0, 0.3333, 0.4284], ["N", 0.0, 0.5, 0.4148], ["N", 0.1667, 0.8333, 0.4148], ["N", 0.0, 0.0, 0.4148], ["N", 0.1667, 0.3333, 0.4148], ["N", 0.3333, 0.6667, 0.4148], ["N", 0.3333, 0.1667, 0.4148], ["N", 0.5, 0.5, 0.4148], ["N", 0.6667, 0.8333, 0.4148], ["N", 0.5, 0.0, 0.4148], ["N", 0.6667, 0.3333, 0.4148], ["N", 0.8333, 0.6667, 0.4148], ["N", 0.8333, 0.1667, 0.4148], ["Ga", 0.0, 0.5, 0.3735], ["Ga", 0.1667, 0.8333, 0.3735], ["Ga", 0.0, 0.0, 0.3735], ["Ga", 0.1667, 0.3333, 0.3735], ["Ga", 0.3333, 0.6667, 0.3735], ["Ga", 0.3333, 0.1667, 0.3735], ["Ga", 0.5, 0.5, 0.3735], ["Ga", 0.6667, 0.8333, 0.3735], ["Ga", 0.5, 0.0, 0.3735], ["Ga", 0.6667, 0.3333, 0.3735], ["Ga", 0.8333, 0.6667, 0.3735], ["Ga", 0.8333, 0.1667, 0.3735], ["N", 0.1667, 0.6667, 0.3599], ["N", 0.3333, 1.0, 0.3599], ["N", 0.1667, 0.1667, 0.3599], ["N", 0.3333, 0.5, 0.3599], ["N", 0.5, 0.8333, 0.3599], ["N", 0.5, 0.3333, 0.3599], ["N", 0.6667, 0.6667, 0.3599], ["N", 0.8333, 1.0, 0.3599], ["N", 0.6667, 0.1667, 0.3599], ["N", 0.8333, 0.5, 0.3599], ["N", 0.0, 0.8333, 0.3599], ["N", 1.0, 0.3333, 0.3599], ["H", 0.3333, 1.0, 0.3384], ["H", 0.1667, 0.1667, 0.3384], ["H", 0.3333, 0.5, 0.3384], ["H", 0.5, 0.8333, 0.3384], ["H", 0.6667, 0.6667, 0.3384], ["H", 0.6667, 0.1667, 0.3384], ["H", 0.8333, 0.5, 0.3384], ["H", 0.0, 0.8333, 0.3384], ["H", 1.0, 0.3333, 0.3384], ["Ga", 0.0049, 0.5072, 0.0012], ["Ga", 0.1661, 0.8378, 0.9995], ["Ga", 0.004, 0.0086, 0.001], ["Ga", 0.171, 0.334, 0.0014], ["Ga", 0.3501, 0.674, 0.0015], ["Ga", 0.3379, 0.1687, 0.9986], ["Ga", 0.504, 0.5017, 0.9999], ["Ga", 0.6662, 0.8391, 0.9972], ["Ga", 0.4994, 0.0013, 0.001], ["Ga", 0.6695, 0.3406, 0.0018], ["Ga", 0.8333, 0.6736, 0.9993], ["Ga", 0.8345, 0.1745, 0.0019], ["N", 0.1757, 0.6732, 0.0117], ["N", 0.332, 0.0009, 0.0133], ["N", 0.173, 0.1695, 0.0146], ["N", 0.3368, 0.501, 0.014], ["N", 0.509, 0.8441, 0.0153], ["N", 0.5015, 0.3344, 0.0141], ["N", 0.6673, 0.6731, 0.0126], ["N", 0.8351, 0.0067, 0.0134], ["N", 0.6661, 0.1709, 0.0136], ["N", 0.8379, 0.5085, 0.0136], ["N", 0.0012, 0.8376, 0.0136], ["N", 0.0046, 0.3398, 0.0135], ["Ga", 0.1686, 0.6684, 0.0545], ["Ga", 0.333, 0.0004, 0.0548], ["Ga", 0.1679, 0.1665, 0.0552], ["Ga", 0.3341, 0.4997, 0.0551], ["Ga", 0.5024, 0.8351, 0.0556], ["Ga", 0.4994, 0.3331, 0.055], ["Ga", 0.6667, 0.6681, 0.0542], ["Ga", 0.8328, 0.9999, 0.0547], ["Ga", 0.6661, 0.1667, 0.0552], ["Ga", 0.8339, 0.5017, 0.0551], ["Ga", 0.0001, 0.8338, 0.0548], ["Ga", 0.001, 0.334, 0.0552], ["N", 0.0, 0.5, 0.0684], ["N", 0.1667, 0.8333, 0.0684], ["N", 0.0, 0.0, 0.0684], ["N", 0.1667, 0.3333, 0.0684], ["N", 0.3333, 0.6667, 0.0684], ["N", 0.3333, 0.1667, 0.0684], ["N", 0.5, 0.5, 0.0684], ["N", 0.6667, 0.8333, 0.0684], ["N", 0.5, 0.0, 0.0684], ["N", 0.6667, 0.3333, 0.0684], ["N", 0.8333, 0.6667, 0.0684], ["N", 0.8333, 0.1667, 0.0684], ["Ga", 0.0, 0.5, 0.1098], ["Ga", 0.1667, 0.8333, 0.1098], ["Ga", 0.0, 0.0, 0.1098], ["Ga", 0.1667, 0.3333, 0.1098], ["Ga", 0.3333, 0.6667, 0.1098], ["Ga", 0.3333, 0.1667, 0.1098], ["Ga", 0.5, 0.5, 0.1098], ["Ga", 0.6667, 0.8333, 0.1098], ["Ga", 0.5, 0.0, 0.1098], ["Ga", 0.6667, 0.3333, 0.1098], ["Ga", 0.8333, 0.6667, 0.1098], ["Ga", 0.8333, 0.1667, 0.1098], ["N", 0.1667, 0.6667, 0.1233], ["N", 0.3333, 1.0, 0.1233], ["N", 0.1667, 0.1667, 0.1233], ["N", 0.3333, 0.5, 0.1233], ["N", 0.5, 0.8333, 0.1233], ["N", 0.5, 0.3333, 0.1233], ["N", 0.6667, 0.6667, 0.1233], ["N", 0.8333, 1.0, 0.1233], ["N", 0.6667, 0.1667, 0.1233], ["N", 0.8333, 0.5, 0.1233], ["N", 0.0, 0.8333, 0.1233], ["N", 1.0, 0.3333, 0.1233], ["Ga", 0.1667, 0.6667, 0.1647], ["Ga", 0.3333, 1.0, 0.1647], ["Ga", 0.1667, 0.1667, 0.1647], ["Ga", 0.3333, 0.5, 0.1647], ["Ga", 0.5, 0.8333, 0.1647], ["Ga", 0.5, 0.3333, 0.1647], ["Ga", 0.6667, 0.6667, 0.1647], ["Ga", 0.8333, 1.0, 0.1647], ["Ga", 0.6667, 0.1667, 0.1647], ["Ga", 0.8333, 0.5, 0.1647], ["Ga", 0.0, 0.8333, 0.1647], ["Ga", 1.0, 0.3333, 0.1647], ["N", 0.0, 0.5, 0.1782], ["N", 0.1667, 0.8333, 0.1782], ["N", 0.0, 0.0, 0.1782], ["N", 0.1667, 0.3333, 0.1782], ["N", 0.3333, 0.6667, 0.1782], ["N", 0.3333, 0.1667, 0.1782], ["N", 0.5, 0.5, 0.1782], ["N", 0.6667, 0.8333, 0.1782], ["N", 0.5, 0.0, 0.1782], ["N", 0.6667, 0.3333, 0.1782], ["N", 0.8333, 0.6667, 0.1782], ["N", 0.8333, 0.1667, 0.1782], ["Ga", 0.0, 0.5, 0.2196], ["Ga", 0.1667, 0.8333, 0.2196], ["Ga", 0.0, 0.0, 0.2196], ["Ga", 0.1667, 0.3333, 0.2196], ["Ga", 0.3333, 0.6667, 0.2196], ["Ga", 0.3333, 0.1667, 0.2196], ["Ga", 0.5, 0.5, 0.2196], ["Ga", 0.6667, 0.8333, 0.2196], ["Ga", 0.5, 0.0, 0.2196], ["Ga", 0.6667, 0.3333, 0.2196], ["Ga", 0.8333, 0.6667, 0.2196], ["Ga", 0.8333, 0.1667, 0.2196], ["N", 0.1667, 0.6667, 0.2331], ["N", 0.3333, 1.0, 0.2331], ["N", 0.1667, 0.1667, 0.2331], ["N", 0.3333, 0.5, 0.2331], ["N", 0.5, 0.8333, 0.2331], ["N", 0.5, 0.3333, 0.2331], ["N", 0.6667, 0.6667, 0.2331], ["N", 0.8333, 1.0, 0.2331], ["N", 0.6667, 0.1667, 0.2331], ["N", 0.8333, 0.5, 0.2331], ["N", 0.0, 0.8333, 0.2331], ["N", 1.0, 0.3333, 0.2331], ["H", 0.3333, 1.0, 0.2547], ["H", 0.1667, 0.1667, 0.2547], ["H", 0.3333, 0.5, 0.2547], ["H", 0.5, 0.8333, 0.2547], ["H", 0.6667, 0.6667, 0.2547], ["H", 0.6667, 0.1667, 0.2547], ["H", 0.8333, 0.5, 0.2547], ["H", 0.0, 0.8333, 0.2547], ["H", 1.0, 0.3333, 0.2547], ["N", 0.9397, 0.8653, 0.9091], ["La", 0.6785, 0.1298, 0.8943], ["Al", 0.5184, 0.5472, 0.7423], ["Al", 0.8207, 0.4683, 0.6434], ["O", 0.0149, 0.511, 0.8615], ["Al", 0.4223, 0.8051, 0.7685], ["Al", 0.3217, 0.8445, 0.6456], ["O", 0.7568, 0.4126, 0.8137], ["O", 0.2635, 0.1105, 0.8174], ["Al", 0.8433, 0.9915, 0.6415], ["Al", 0.2464, 0.3257, 0.7394], ["Al", 0.9893, 0.0429, 0.8964], ["O", 0.2922, 0.4959, 0.7913], ["Al", 0.745, 0.0803, 0.6957], ["N", 0.5243, 0.2058, 0.9151], ["Al", 0.6756, 0.8847, 0.7465], ["Al", 0.1834, 0.1691, 0.947], ["O", 0.2853, 0.8214, 0.6823], ["O", 0.1951, 0.3997, 0.8453], ["O", 0.5227, 0.2085, 0.7673], ["O", 0.4051, 0.9182, 0.9128], ["O", 0.8745, 0.2282, 0.7133], ["O", 0.504, 0.7539, 0.912], ["N", 0.172, 0.8627, 0.6327], ["O", 0.8312, 0.7657, 0.674], ["O", 0.7118, 0.8245, 0.6296], ["Al", 0.4106, 0.0559, 0.9363], ["La", 0.7037, 0.3551, 0.7147], ["O", 0.6328, 0.9125, 0.7111], ["O", 0.1371, 0.4886, 0.6858], ["Al", 0.0988, 0.0098, 0.8367], ["Al", 0.0959, 0.6628, 0.9405], ["O", 0.2517, 0.6679, 0.9374], ["O", 0.0068, 0.0193, 0.6298], ["O", 0.5727, 0.676, 0.6792], ["O", 0.9852, 0.5065, 0.961], ["O", 0.4456, 0.6979, 0.9678], ["Al", 0.8896, 0.457, 0.7872], ["Al", 0.8336, 0.7008, 0.7488], ["O", 0.8429, 0.0378, 0.762], ["O", 0.1874, 0.4113, 0.8962], ["O", 0.8225, 0.2153, 0.8522], ["O", 0.5718, 0.9742, 0.7607], ["O", 0.805, 0.2768, 0.7703], ["O", 0.1367, 0.9904, 0.6792], ["N", 0.0664, 0.5071, 0.7992], ["Al", 0.8355, 0.3533, 0.9478], ["O", 0.8212, 0.4909, 0.6802], ["O", 0.6073, 0.2842, 0.8595], ["O", 0.4703, 0.2747, 0.7104], ["N", 0.0398, 0.1123, 0.8594], ["O", 0.5247, 0.5121, 0.6344], ["Al", 0.9041, 0.5096, 0.8874], ["O", 0.1538, 0.2549, 0.7036], ["N", 0.3131, 0.6748, 0.6377], ["O", 0.3088, 0.1773, 0.6333], ["O", 0.8556, 0.0688, 0.9117], ["Al", 0.1662, 0.5078, 0.8695], ["Al", 0.0565, 0.3426, 0.7086], ["O", 0.1616, 0.1709, 0.9099], ["N", 0.3468, 0.1667, 0.9578], ["O", 0.0127, 0.7887, 0.7296], ["O", 0.467, 0.9699, 0.9621], ["O", 0.1244, 0.8202, 0.9587], ["O", 0.6824, 0.3481, 0.9621], ["N", 0.9188, 0.6182, 0.7718], ["Al", 0.5061, 0.3082, 0.8863], ["O", 0.4874, 0.9942, 0.6318], ["N", 0.098, 0.3601, 0.7484], ["O", 0.7936, 0.7732, 0.7803], ["O", 0.8383, 0.3689, 0.9113], ["La", 0.3337, 0.5022, 0.9337], ["Al", 0.1792, 0.5315, 0.767], ["Al", 0.1343, 0.397, 0.8118], ["La", 0.376, 0.6952, 0.6987], ["O", 0.7886, 0.1137, 0.6305], ["O", 0.6784, 0.5515, 0.7359], ["Al", 0.149, 0.5059, 0.6472], ["La", 0.3559, 0.3572, 0.6678], ["Al", 0.4093, 0.2298, 0.7451], ["O", 0.9944, 0.2254, 0.804], ["O", 0.1821, 0.3684, 0.6355], ["N", 0.7636, 0.955, 0.8235], ["N", 0.5249, 0.7077, 0.7592], ["Al", 0.9896, 0.859, 0.9463], ["O", 0.3678, 0.2995, 0.8657], ["O", 0.6537, 0.1499, 0.6797], ["O", 0.7986, 0.6111, 0.6306], ["O", 0.5199, 0.481, 0.9615], ["O", 0.8329, 0.0022, 0.6785], ["N", 0.0116, 0.0264, 0.9606], ["O", 0.5415, 0.4494, 0.9109], ["Al", 0.9361, 0.225, 0.767], ["O", 0.7895, 0.827, 0.7286], ["O", 0.5463, 0.9395, 0.8626], ["Al", 0.0998, 0.7445, 0.7567], ["Al", 0.4266, 0.8143, 0.8857], ["O", 0.5585, 0.5681, 0.8162], ["Al", 0.4292, 0.8109, 0.9418], ["O", 0.0215, 0.6631, 0.9082], ["Al", 0.2012, 0.2802, 0.8741], ["O", 0.6112, 0.1093, 0.8137], ["O", 0.3726, 0.4817, 0.7185], ["Al", 0.1812, 0.034, 0.7838], ["N", 0.2183, 0.1386, 0.7517], ["Al", 0.9034, 0.1246, 0.8367], ["Al", 0.8504, 0.9424, 0.7924], ["O", 0.8189, 0.6017, 0.875], ["Al", 0.4692, 0.6402, 0.7978], ["O", 0.6782, 0.3059, 0.6307], ["Al", 0.1609, 0.0162, 0.6432], ["O", 0.7116, 0.8892, 0.959], ["La", 0.1901, 0.7377, 0.8241], ["N", 0.054, 0.8345, 0.8488], ["N", 0.9922, 0.5022, 0.6341], ["O", 0.8384, 0.1969, 0.9611], ["Al", 0.6812, 0.6657, 0.6488], ["O", 0.8409, 0.7068, 0.9603], ["La", 0.0342, 0.0137, 0.7158], ["Al", 0.9776, 0.766, 0.8833], ["N", 0.2474, 0.704, 0.751], ["La", 0.4608, 0.3259, 0.8156], ["La", 0.811, 0.663, 0.8207], ["Al", 0.5886, 0.9354, 0.8261], ["Al", 0.7264, 0.8162, 0.6935], ["Al", 0.857, 0.0491, 0.9485], ["O", 0.188, 0.8789, 0.7825], ["O", 0.1875, 0.3195, 0.9626], ["La", 0.0307, 0.7312, 0.6757], ["Al", 0.6235, 0.1364, 0.7767], ["N", 0.4357, 0.7882, 0.808], ["O", 0.2881, 0.686, 0.8672], ["La", 0.6872, 0.6933, 0.9239], ["Al", 0.7136, 0.2646, 0.8345], ["Al", 0.5291, 0.3373, 0.9426], ["O", 0.4204, 0.3858, 0.762], ["O", 0.0194, 0.984, 0.8019], ["Al", 0.6463, 0.14, 0.6432]]}, "structure_after_r2scan": {"lattice_angstrom": [[9.567, 5.524, 0.0], [-9.567, 5.524, 0.0], [0.0, 0.0, 47.309]], "sites_fractional": [["Ga", 0.0017, 0.5019, 0.5945], ["Ga", 0.1619, 0.8294, 0.5936], ["Ga", 0.0007, 0.9996, 0.5896], ["Ga", 0.168, 0.3347, 0.5961], ["Ga", 0.3311, 0.6639, 0.5975], ["Ga", 0.3329, 0.1678, 0.5938], ["Ga", 0.5005, 0.4995, 0.5951], ["Ga", 0.666, 0.8279, 0.5913], ["Ga", 0.4931, 0.9934, 0.5912], ["Ga", 0.6648, 0.3282, 0.5908], ["Ga", 0.8293, 0.6587, 0.5921], ["Ga", 0.8314, 0.1639, 0.5913], ["N", 0.1675, 0.6664, 0.5794], ["N", 0.3311, 0.0012, 0.579], ["N", 0.1678, 0.17, 0.5795], ["N", 0.3344, 0.4996, 0.5811], ["N", 0.4985, 0.8285, 0.5802], ["N", 0.4994, 0.3326, 0.5804], ["N", 0.6644, 0.6614, 0.5788], ["N", 0.8321, 0.9978, 0.5784], ["N", 0.6628, 0.1604, 0.5788], ["N", 0.8321, 0.4944, 0.5786], ["N", 0.9944, 0.8283, 0.5791], ["N", 1.0, 0.3308, 0.5806], ["Ga", 0.1673, 0.6667, 0.5389], ["Ga", 0.3325, 0.0003, 0.5382], ["Ga", 0.1678, 0.169, 0.5384], ["Ga", 0.3335, 0.5006, 0.5396], ["Ga", 0.4985, 0.8313, 0.5386], ["Ga", 0.4993, 0.3337, 0.5386], ["Ga", 0.666, 0.6651, 0.538], ["Ga", 0.8329, 0.9997, 0.5375], ["Ga", 0.666, 0.1656, 0.5376], ["Ga", 0.8344, 0.4996, 0.5379], ["Ga", 0.9996, 0.8319, 0.538], ["Ga", 0.0013, 0.334, 0.539], ["N", 0.0, 0.5, 0.5246], ["N", 0.1667, 0.8333, 0.5246], ["N", 0.0, 0.0, 0.5246], ["N", 0.1667, 0.3333, 0.5246], ["N", 0.3333, 0.6667, 0.5246], ["N", 0.3333, 0.1667, 0.5246], ["N", 0.5, 0.5, 0.5246], ["N", 0.6667, 0.8333, 0.5246], ["N", 0.5, 0.0, 0.5246], ["N", 0.6667, 0.3333, 0.5246], ["N", 0.8333, 0.6667, 0.5246], ["N", 0.8333, 0.1667, 0.5246], ["Ga", 0.0, 0.5, 0.4833], ["Ga", 0.1667, 0.8333, 0.4833], ["Ga", 0.0, 0.0, 0.4833], ["Ga", 0.1667, 0.3333, 0.4833], ["Ga", 0.3333, 0.6667, 0.4833], ["Ga", 0.3333, 0.1667, 0.4833], ["Ga", 0.5, 0.5, 0.4833], ["Ga", 0.6667, 0.8333, 0.4833], ["Ga", 0.5, 0.0, 0.4833], ["Ga", 0.6667, 0.3333, 0.4833], ["Ga", 0.8333, 0.6667, 0.4833], ["Ga", 0.8333, 0.1667, 0.4833], ["N", 0.1667, 0.6667, 0.4697], ["N", 0.3333, 1.0, 0.4697], ["N", 0.1667, 0.1667, 0.4697], ["N", 0.3333, 0.5, 0.4697], ["N", 0.5, 0.8333, 0.4697], ["N", 0.5, 0.3333, 0.4697], ["N", 0.6667, 0.6667, 0.4697], ["N", 0.8333, 1.0, 0.4697], ["N", 0.6667, 0.1667, 0.4697], ["N", 0.8333, 0.5, 0.4697], ["N", 0.0, 0.8333, 0.4697], ["N", 1.0, 0.3333, 0.4697], ["Ga", 0.1667, 0.6667, 0.4284], ["Ga", 0.3333, 1.0, 0.4284], ["Ga", 0.1667, 0.1667, 0.4284], ["Ga", 0.3333, 0.5, 0.4284], ["Ga", 0.5, 0.8333, 0.4284], ["Ga", 0.5, 0.3333, 0.4284], ["Ga", 0.6667, 0.6667, 0.4284], ["Ga", 0.8333, 1.0, 0.4284], ["Ga", 0.6667, 0.1667, 0.4284], ["Ga", 0.8333, 0.5, 0.4284], ["Ga", 0.0, 0.8333, 0.4284], ["Ga", 1.0, 0.3333, 0.4284], ["N", 0.0, 0.5, 0.4148], ["N", 0.1667, 0.8333, 0.4148], ["N", 0.0, 0.0, 0.4148], ["N", 0.1667, 0.3333, 0.4148], ["N", 0.3333, 0.6667, 0.4148], ["N", 0.3333, 0.1667, 0.4148], ["N", 0.5, 0.5, 0.4148], ["N", 0.6667, 0.8333, 0.4148], ["N", 0.5, 0.0, 0.4148], ["N", 0.6667, 0.3333, 0.4148], ["N", 0.8333, 0.6667, 0.4148], ["N", 0.8333, 0.1667, 0.4148], ["Ga", 0.0, 0.5, 0.3735], ["Ga", 0.1667, 0.8333, 0.3735], ["Ga", 0.0, 0.0, 0.3735], ["Ga", 0.1667, 0.3333, 0.3735], ["Ga", 0.3333, 0.6667, 0.3735], ["Ga", 0.3333, 0.1667, 0.3735], ["Ga", 0.5, 0.5, 0.3735], ["Ga", 0.6667, 0.8333, 0.3735], ["Ga", 0.5, 0.0, 0.3735], ["Ga", 0.6667, 0.3333, 0.3735], ["Ga", 0.8333, 0.6667, 0.3735], ["Ga", 0.8333, 0.1667, 0.3735], ["N", 0.1667, 0.6667, 0.3599], ["N", 0.3333, 1.0, 0.3599], ["N", 0.1667, 0.1667, 0.3599], ["N", 0.3333, 0.5, 0.3599], ["N", 0.5, 0.8333, 0.3599], ["N", 0.5, 0.3333, 0.3599], ["N", 0.6667, 0.6667, 0.3599], ["N", 0.8333, 1.0, 0.3599], ["N", 0.6667, 0.1667, 0.3599], ["N", 0.8333, 0.5, 0.3599], ["N", 0.0, 0.8333, 0.3599], ["N", 1.0, 0.3333, 0.3599], ["H", 0.3333, 1.0, 0.3384], ["H", 0.1667, 0.1667, 0.3384], ["H", 0.3333, 0.5, 0.3384], ["H", 0.5, 0.8333, 0.3384], ["H", 0.6667, 0.6667, 0.3384], ["H", 0.6667, 0.1667, 0.3384], ["H", 0.8333, 0.5, 0.3384], ["H", 0.0, 0.8333, 0.3384], ["H", 1.0, 0.3333, 0.3384], ["Ga", 0.0034, 0.5052, 0.0012], ["Ga", 0.165, 0.8361, 0.9996], ["Ga", 0.0017, 0.0061, 0.001], ["Ga", 0.1693, 0.3317, 0.0014], ["Ga", 0.349, 0.6724, 0.0014], ["Ga", 0.3365, 0.1668, 0.9985], ["Ga", 0.5027, 0.5, 0.9994], ["Ga", 0.661, 0.8343, 0.9962], ["Ga", 0.498, 0.9996, 0.0013], ["Ga", 0.6677, 0.3387, 0.0017], ["Ga", 0.8319, 0.6718, 0.999], ["Ga", 0.8328, 0.1717, 0.0018], ["N", 0.1745, 0.6716, 0.0118], ["N", 0.3308, 0.9992, 0.0135], ["N", 0.1713, 0.1676, 0.0146], ["N", 0.3353, 0.4991, 0.0139], ["N", 0.5073, 0.8425, 0.0155], ["N", 0.5002, 0.3329, 0.0141], ["N", 0.6661, 0.6713, 0.0124], ["N", 0.8326, 0.004, 0.0133], ["N", 0.6652, 0.1695, 0.0137], ["N", 0.8365, 0.5069, 0.0136], ["N", 1.0, 0.8357, 0.0136], ["N", 0.003, 0.3378, 0.0135], ["Ga", 0.1685, 0.6681, 0.0545], ["Ga", 0.3327, 0.0002, 0.0548], ["Ga", 0.1677, 0.1664, 0.0552], ["Ga", 0.3341, 0.4996, 0.055], ["Ga", 0.5024, 0.8351, 0.0556], ["Ga", 0.4991, 0.333, 0.055], ["Ga", 0.6665, 0.6681, 0.054], ["Ga", 0.8324, 0.9994, 0.0544], ["Ga", 0.666, 0.1665, 0.0552], ["Ga", 0.8334, 0.5016, 0.055], ["Ga", 0.9997, 0.8335, 0.0548], ["Ga", 0.0007, 0.3337, 0.0552], ["N", 0.0, 0.5, 0.0684], ["N", 0.1667, 0.8333, 0.0684], ["N", 0.0, 0.0, 0.0684], ["N", 0.1667, 0.3333, 0.0684], ["N", 0.3333, 0.6667, 0.0684], ["N", 0.3333, 0.1667, 0.0684], ["N", 0.5, 0.5, 0.0684], ["N", 0.6667, 0.8333, 0.0684], ["N", 0.5, 0.0, 0.0684], ["N", 0.6667, 0.3333, 0.0684], ["N", 0.8333, 0.6667, 0.0684], ["N", 0.8333, 0.1667, 0.0684], ["Ga", 0.0, 0.5, 0.1098], ["Ga", 0.1667, 0.8333, 0.1098], ["Ga", 0.0, 0.0, 0.1098], ["Ga", 0.1667, 0.3333, 0.1098], ["Ga", 0.3333, 0.6667, 0.1098], ["Ga", 0.3333, 0.1667, 0.1098], ["Ga", 0.5, 0.5, 0.1098], ["Ga", 0.6667, 0.8333, 0.1098], ["Ga", 0.5, 0.0, 0.1098], ["Ga", 0.6667, 0.3333, 0.1098], ["Ga", 0.8333, 0.6667, 0.1098], ["Ga", 0.8333, 0.1667, 0.1098], ["N", 0.1667, 0.6667, 0.1233], ["N", 0.3333, 1.0, 0.1233], ["N", 0.1667, 0.1667, 0.1233], ["N", 0.3333, 0.5, 0.1233], ["N", 0.5, 0.8333, 0.1233], ["N", 0.5, 0.3333, 0.1233], ["N", 0.6667, 0.6667, 0.1233], ["N", 0.8333, 1.0, 0.1233], ["N", 0.6667, 0.1667, 0.1233], ["N", 0.8333, 0.5, 0.1233], ["N", 0.0, 0.8333, 0.1233], ["N", 1.0, 0.3333, 0.1233], ["Ga", 0.1667, 0.6667, 0.1647], ["Ga", 0.3333, 1.0, 0.1647], ["Ga", 0.1667, 0.1667, 0.1647], ["Ga", 0.3333, 0.5, 0.1647], ["Ga", 0.5, 0.8333, 0.1647], ["Ga", 0.5, 0.3333, 0.1647], ["Ga", 0.6667, 0.6667, 0.1647], ["Ga", 0.8333, 1.0, 0.1647], ["Ga", 0.6667, 0.1667, 0.1647], ["Ga", 0.8333, 0.5, 0.1647], ["Ga", 0.0, 0.8333, 0.1647], ["Ga", 1.0, 0.3333, 0.1647], ["N", 0.0, 0.5, 0.1782], ["N", 0.1667, 0.8333, 0.1782], ["N", 0.0, 0.0, 0.1782], ["N", 0.1667, 0.3333, 0.1782], ["N", 0.3333, 0.6667, 0.1782], ["N", 0.3333, 0.1667, 0.1782], ["N", 0.5, 0.5, 0.1782], ["N", 0.6667, 0.8333, 0.1782], ["N", 0.5, 0.0, 0.1782], ["N", 0.6667, 0.3333, 0.1782], ["N", 0.8333, 0.6667, 0.1782], ["N", 0.8333, 0.1667, 0.1782], ["Ga", 0.0, 0.5, 0.2196], ["Ga", 0.1667, 0.8333, 0.2196], ["Ga", 0.0, 0.0, 0.2196], ["Ga", 0.1667, 0.3333, 0.2196], ["Ga", 0.3333, 0.6667, 0.2196], ["Ga", 0.3333, 0.1667, 0.2196], ["Ga", 0.5, 0.5, 0.2196], ["Ga", 0.6667, 0.8333, 0.2196], ["Ga", 0.5, 0.0, 0.2196], ["Ga", 0.6667, 0.3333, 0.2196], ["Ga", 0.8333, 0.6667, 0.2196], ["Ga", 0.8333, 0.1667, 0.2196], ["N", 0.1667, 0.6667, 0.2331], ["N", 0.3333, 1.0, 0.2331], ["N", 0.1667, 0.1667, 0.2331], ["N", 0.3333, 0.5, 0.2331], ["N", 0.5, 0.8333, 0.2331], ["N", 0.5, 0.3333, 0.2331], ["N", 0.6667, 0.6667, 0.2331], ["N", 0.8333, 1.0, 0.2331], ["N", 0.6667, 0.1667, 0.2331], ["N", 0.8333, 0.5, 0.2331], ["N", 0.0, 0.8333, 0.2331], ["N", 1.0, 0.3333, 0.2331], ["H", 0.3333, 1.0, 0.2547], ["H", 0.1667, 0.1667, 0.2547], ["H", 0.3333, 0.5, 0.2547], ["H", 0.5, 0.8333, 0.2547], ["H", 0.6667, 0.6667, 0.2547], ["H", 0.6667, 0.1667, 0.2547], ["H", 0.8333, 0.5, 0.2547], ["H", 0.0, 0.8333, 0.2547], ["H", 1.0, 0.3333, 0.2547], ["N", 0.9421, 0.8635, 0.9092], ["La", 0.6781, 0.1266, 0.8944], ["Al", 0.5196, 0.5472, 0.7424], ["Al", 0.8193, 0.4657, 0.6437], ["O", 0.0112, 0.5054, 0.8623], ["Al", 0.426, 0.8045, 0.7689], ["Al", 0.3214, 0.844, 0.6456], ["O", 0.7588, 0.4102, 0.8139], ["O", 0.2676, 0.1082, 0.8177], ["Al", 0.8433, 0.9894, 0.6419], ["Al", 0.2488, 0.325, 0.74], ["Al", 0.9906, 0.0409, 0.8965], ["O", 0.2957, 0.4937, 0.7922], ["Al", 0.748, 0.0815, 0.6962], ["N", 0.5199, 0.1989, 0.9149], ["Al", 0.6786, 0.8842, 0.7468], ["Al", 0.1821, 0.1653, 0.9473], ["O", 0.2863, 0.8214, 0.6822], ["O", 0.1934, 0.3971, 0.8462], ["O", 0.5295, 0.209, 0.7662], ["O", 0.4048, 0.9116, 0.9133], ["O", 0.8775, 0.2293, 0.7135], ["O", 0.5021, 0.7461, 0.9124], ["N", 0.1725, 0.8635, 0.6324], ["O", 0.8308, 0.766, 0.6735], ["O", 0.7114, 0.8235, 0.6295], ["Al", 0.4086, 0.0501, 0.9365], ["La", 0.7052, 0.3577, 0.7159], ["O", 0.6352, 0.9126, 0.7114], ["O", 0.1391, 0.488, 0.686], ["Al", 0.1025, 0.0089, 0.8373], ["Al", 0.0969, 0.6605, 0.9413], ["O", 0.253, 0.6652, 0.9399], ["O", 0.006, 0.0179, 0.6295], ["O", 0.5731, 0.6754, 0.6794], ["O", 0.983, 0.5039, 0.9613], ["O", 0.4521, 0.6968, 0.9686], ["Al", 0.892, 0.4538, 0.7874], ["Al", 0.8359, 0.6985, 0.7486], ["O", 0.8478, 0.036, 0.7622], ["O", 0.1863, 0.4081, 0.897], ["O", 0.8206, 0.2101, 0.8526], ["O", 0.5754, 0.9733, 0.7609], ["O", 0.8081, 0.2736, 0.7709], ["O", 0.1356, 0.9916, 0.679], ["N", 0.0703, 0.5083, 0.7996], ["Al", 0.8342, 0.3497, 0.9482], ["O", 0.818, 0.4893, 0.6802], ["O", 0.6068, 0.2813, 0.8596], ["O", 0.4706, 0.2767, 0.7104], ["N", 0.0411, 0.1101, 0.8597], ["O", 0.5232, 0.5121, 0.6343], ["Al", 0.9034, 0.5074, 0.8883], ["O", 0.1556, 0.2544, 0.7039], ["N", 0.3096, 0.6743, 0.6369], ["O", 0.3082, 0.1778, 0.633], ["O", 0.857, 0.0675, 0.9116], ["Al", 0.1629, 0.5037, 0.8703], ["Al", 0.0592, 0.3432, 0.7092], ["O", 0.1622, 0.1685, 0.9102], ["N", 0.3452, 0.162, 0.9577], ["O", 0.0149, 0.7863, 0.7292], ["O", 0.4669, 0.9664, 0.9624], ["O", 0.1234, 0.8179, 0.959], ["O", 0.6802, 0.3426, 0.9621], ["N", 0.9175, 0.6083, 0.7698], ["Al", 0.5034, 0.302, 0.8862], ["O", 0.4874, 0.9936, 0.6317], ["N", 0.1008, 0.3597, 0.7489], ["O", 0.8036, 0.7733, 0.7803], ["O", 0.8357, 0.3658, 0.9118], ["La", 0.334, 0.4985, 0.934], ["Al", 0.1832, 0.531, 0.7678], ["Al", 0.1364, 0.3967, 0.8125], ["La", 0.3771, 0.6976, 0.6998], ["O", 0.7874, 0.1109, 0.6303], ["O", 0.6788, 0.5526, 0.7353], ["Al", 0.149, 0.5054, 0.6475], ["La", 0.3564, 0.3574, 0.6687], ["Al", 0.4118, 0.2289, 0.7453], ["O", 0.9966, 0.2254, 0.8047], ["O", 0.1814, 0.368, 0.6354], ["N", 0.7655, 0.9535, 0.8234], ["N", 0.5285, 0.7077, 0.7596], ["Al", 0.9882, 0.8557, 0.9464], ["O", 0.367, 0.2966, 0.8656], ["O", 0.6554, 0.1487, 0.6799], ["O", 0.7961, 0.6077, 0.6305], ["O", 0.5177, 0.475, 0.9613], ["O", 0.8337, 0.0021, 0.6787], ["N", 0.0099, 0.023, 0.9606], ["O", 0.5403, 0.4442, 0.9107], ["Al", 0.9401, 0.2232, 0.7677], ["O", 0.7916, 0.8257, 0.7287], ["O", 0.5468, 0.9345, 0.8631], ["Al", 0.1005, 0.7396, 0.7565], ["Al", 0.427, 0.8091, 0.8862], ["O", 0.5645, 0.5691, 0.8162], ["Al", 0.4322, 0.8073, 0.9425], ["O", 0.0258, 0.661, 0.9086], ["Al", 0.2011, 0.2778, 0.8745], ["O", 0.6106, 0.1075, 0.814], ["O", 0.3727, 0.4823, 0.7189], ["Al", 0.183, 0.0323, 0.7842], ["N", 0.2209, 0.1382, 0.7521], ["Al", 0.9047, 0.1223, 0.8371], ["Al", 0.8545, 0.9409, 0.7928], ["O", 0.8196, 0.6014, 0.8764], ["Al", 0.4719, 0.6395, 0.7983], ["O", 0.6788, 0.3035, 0.6305], ["Al", 0.1614, 0.0168, 0.6431], ["O", 0.7106, 0.8882, 0.9584], ["La", 0.1978, 0.7406, 0.8245], ["N", 0.0564, 0.8321, 0.8489], ["N", 0.9914, 0.5009, 0.6341], ["O", 0.8385, 0.1946, 0.961], ["Al", 0.6801, 0.6645, 0.649], ["O", 0.8398, 0.703, 0.9601], ["La", 0.0367, 0.0126, 0.7166], ["Al", 0.9818, 0.7648, 0.8836], ["N", 0.251, 0.7024, 0.7511], ["La", 0.464, 0.3266, 0.8157], ["La", 0.8156, 0.6616, 0.8208], ["Al", 0.5909, 0.934, 0.8265], ["Al", 0.7274, 0.8156, 0.6938], ["Al", 0.8568, 0.0466, 0.9483], ["O", 0.185, 0.8748, 0.7823], ["O", 0.1864, 0.3158, 0.9628], ["La", 0.0293, 0.7307, 0.6757], ["Al", 0.627, 0.135, 0.7771], ["N", 0.4388, 0.7873, 0.8082], ["O", 0.2876, 0.681, 0.868], ["La", 0.6901, 0.6874, 0.9222], ["Al", 0.7141, 0.262, 0.8349], ["Al", 0.5264, 0.3312, 0.9424], ["O", 0.4234, 0.3851, 0.7619], ["O", 0.0237, 0.9862, 0.8026], ["Al", 0.6467, 0.1381, 0.6436]]}, "definitions": "The barrier for holes is the channel's valence edge less the insulator's, and that for electrons is the insulator's conduction edge less the channel's. By our own rule, the glass's valence edge passes over one filled level for every 20 anions, which in oxides usually puts it 0.2 to 0.7 eV under the highest, and with nitrogen can put it further. Its conduction edge passes over up to as many empty levels that are spread over fewer than ten atoms.", "run_times": ["r²SCAN and HSE06 on the channel's crystal (4 atoms): 11 s on 16 vCPUs (Intel Xeon).", "melt, quench and vibrations of the glass with PET-MAD, 6 runs (118 atoms): 2,097 to 2,229 s each on 4 vCPUs (AMD EPYC).", "r²SCAN relaxation of the glass in the DFT code, 6 runs (118 atoms): 132 to 334 s each on 16 vCPUs (Intel Xeon).", "levels of the glass in the DFT code, once with HSE06 and twice with dielectric-dependent PBE0, 6 runs (118 atoms): 230 to 458 s each on 16 vCPUs (AMD EPYC, Intel Xeon).", "melt and quench of the insulator on the channel with PET-MAD, 10 runs (306 atoms): 1,052 to 4,009 s each on 16 vCPUs (AMD EPYC, Intel Xeon).", "r²SCAN relaxation of the stack in the DFT code, 10 runs (396 atoms): 361 to 1,203 s each on 16 vCPUs (AMD EPYC, Intel Xeon)."]}